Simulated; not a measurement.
{"material": "amorphous SiO₂/largely crystalline HfO₂ with an oxide layer of 50% Be and 50% Y", "family": "dipole layers between amorphous silica and largely crystalline hafnia", "design": {"dopant": "Be", "codopant": "Y", "share": 50}, "added_cations_1e14_per_cm2": {"Be": 3.63, "Y": 3.63}, "method": "Learned potentials made this structure. NEP89 quenched the two films, and PET-MAD relaxed them, and then, with every mass set to 25 u, melted the middle of the stack at 5000 K, held it at 3200 K for 4.5 ps, cooled it to 1400 K in 9 ps and then to 100 K, and relaxed it. r²SCAN at 500 eV (PAW, Γ point, dipole correction) then relaxed it for up to 12 steps, towards 0.12 eV/Å. Atoms tagged 0 stayed where the potentials put them, and those tagged 2 moved as one body. The undoped stacks' and crystalline oxides' values were calculated beforehand in the DFT code, with the same PAW files. A threshold shift is the vacuum step of a blank, which is the same stack with a layer of HfO₂, less this stack's.", "check_against_measurements": "This method missed its check: for six elements, differences between mean shifts were 0.32 V off, where 0.25 was allowed and predicting no change gives 0.44. That supports a large change's direction, and not its size. The other quantities are unchecked. No measured shift was compared for Be. Measured with Y alone, in other stacks: −0.14 V for 0.1 nm of its oxide, and −0.22 V for 0.7 nm (Zheng et al., IEEE Transactions on Electron Devices, 2022).", "limits": "There is no silicon channel, gate metal or fixed charge, and the layer was put at the interface by hand. The potentials have no explicit long-range electrostatics. PET-MAD's energies favour large dipoles more than r²SCAN's do, so it probably exaggerates differences between layers. The slab's free faces can set its gap. The melt's height is fixed by an assumed volume for each oxide, which the added thickness mostly repeats.", "note": "This is one small glass. Its step scatters from glass to glass by 0.6 to 1.2 V, depending on the layer, so only the mean of many is a prediction. A state's shares are as the DFT code divides it among the atoms, and another division would give other shares.", "zero_of_the_shifts": "The blank only adds HfO₂ to HfO₂, which should shift nothing, yet its vacuum step lies 0.26 ± 0.05 V from that of the stack with no layer, for an unknown cause. So the zero of these shifts is unsure by about that much, and those from the blank were mostly more negative than the measured ones. This layer's mean shift is negative from the blank and positive from the stack with no layer, so the calculation doesn't show which way it moves a threshold.", "threshold_shift_of_all_cells_V": {"mean": -0.148, "standard_error": 0.07, "cells": 128, "mean_from_the_stack_with_no_layer": 0.117}, "r2SCAN": {"vacuum_step_hafnia_less_silica_eV": -1.493, "slab_gap_eV": 4.09, "highest_filled_state_shares": {"O": 0.95, "Si": 0.03, "Hf": 0.0, "Be": 0.0, "Y": 0.01}, "lowest_empty_state_shares": {"O": 0.41, "Si": 0.0, "Hf": 0.57, "Be": 0.01, "Y": 0.01}, "threshold_shift_V": -0.132, "largest_force_left_eV_per_angstrom": 0.095, "dopants": {"Be": {"effective_coordination_number": 3.18, "oxygen_bond_angstrom": 1.567, "share_of_its_oxygens_on_Si": 0.31, "share_of_its_oxygens_on_Hf": 0.85}, "Y": {"effective_coordination_number": 5.13, "oxygen_bond_angstrom": 2.263, "share_of_its_oxygens_on_Si": 0.55, "share_of_its_oxygens_on_Hf": 0.7}}, "Si_O_Si_bridges": 41, "oxygens_on_one_Si": 14, "O_O_bonds": 0}, "structure_from_the_learned_potentials": {"cell_angstrom": [10.5, 10.5, 29.0], "elements": "O Si O O O O O O O O O O O Si Si Si O O Si Si O O O O Si Si O Si Si O Si O Si O O O O Si O Si Si O O O Si O O O O O Si O O O O O O O Si O Si O Si O O Si Si Si Si O O O O Hf O O O Hf O O O Hf O O Hf O O Hf Hf O O Hf O O O O Hf O O O O Hf Hf O Hf O Hf Hf O Hf O O O Hf O O Hf O O Hf O O O Hf Hf O Hf O O O O Hf Hf O O Hf O O O O O Hf O O O Be O Y O Y Be O Y O O Y O Be O O O Be", "tags": "100110001110111100110010000011100110110001111101011010011110000111001100121121222111221122211111122121222221211212221121221121112212211221112221111111111111111111", "positions_angstrom": [[4.354, 4.538, 18.974], [8.002, 7.991, 6.309], [7.133, 3.147, 7.68], [8.015, 6.48, 9.703], [0.822, 5.339, 10.599], [8.863, 3.274, 5.772], [6.727, 7.056, 5.922], [1.797, 2.548, 8.759], [2.43, 9.932, 11.727], [4.996, 5.198, 13.1], [1.982, 7.613, 10.614], [3.029, 1.208, 6.845], [10.433, 9.756, 12.344], [6.772, 0.811, 11.113], [0.255, 4.302, 11.682], [0.51, 6.191, 18.809], [7.755, 9.486, 5.647], [6.931, 1.698, 5.423], [4.731, 4.871, 11.536], [1.711, 2.556, 13.745], [6.109, 5.636, 8.055], [7.339, 0.576, 7.783], [10.417, 3.018, 10.758], [2.779, 5.827, 8.66], [5.842, 5.8, 6.468], [6.678, 1.872, 8.55], [9.803, 2.257, 8.228], [6.895, 0.259, 6.225], [5.018, 9.108, 9.659], [1.047, 6.785, 14.648], [2.918, 8.388, 11.716], [10.271, 7.116, 8.44], [10.006, 3.238, 6.909], [1.186, 1.451, 12.716], [4.823, 3.293, 11.455], [5.298, 10.439, 6.227], [5.834, 5.656, 10.673], [8.508, 4.711, 13.711], [10.113, 4.796, 7.355], [2.876, 5.554, 7.061], [8.895, 7.682, 9.098], [7.115, 2.021, 10.09], [9.422, 4.871, 12.399], [6.046, 10.216, 10.219], [9.028, 9.273, 11.731], [1.205, 3.98, 13.02], [8.03, 8.326, 7.893], [3.28, 5.448, 11.17], [1.516, 6.285, 6.476], [7.236, 9.846, 14.891], [1.058, 0.222, 11.692], [4.183, 9.732, 8.392], [7.71, 3.279, 13.745], [0.881, 2.665, 6.26], [4.234, 6.1, 6.337], [9.231, 8.715, 10.26], [3.029, 7.732, 13.162], [4.344, 8.525, 10.988], [2.207, 6.07, 10.171], [3.01, 3.944, 6.867], [10.464, 6.344, 7.016], [6.355, 4.455, 5.653], [4.367, 0.51, 7.43], [8.314, 8.392, 12.842], [0.608, 0.682, 10.19], [6.422, 6.396, 9.415], [2.219, 2.569, 7.179], [7.271, 3.165, 6.067], [0.383, 2.133, 9.473], [5.816, 7.851, 9.106], [9.401, 7.14, 6.01], [5.075, 1.674, 8.333], [9.005, 7.81, 16.134], [9.163, 10.054, 23.149], [5.886, 3.356, 17.362], [7.282, 7.426, 19.653], [5.663, 8.591, 21.756], [8.925, 3.811, 19.513], [2.163, 0.814, 21.569], [2.164, 3.339, 21.757], [7.414, 0.848, 23.525], [7.627, 7.916, 14.659], [5.868, 4.582, 15.337], [9.213, 4.583, 15.198], [7.412, 7.472, 22.046], [3.911, 6.098, 23.517], [3.363, 6.172, 15.523], [0.176, 0.98, 16.41], [2.164, 10.056, 23.15], [3.914, 8.906, 23.577], [9.161, 0.808, 21.566], [5.691, 6.154, 19.474], [5.131, 6.479, 17.515], [7.516, 2.142, 19.938], [6.344, 1.762, 15.304], [9.535, 5.615, 18.962], [6.116, 0.11, 16.485], [3.913, 0.848, 23.521], [2.163, 8.589, 21.758], [5.696, 7.331, 14.812], [5.664, 6.065, 21.564], [2.127, 3.005, 18.926], [3.913, 2.223, 22.05], [9.163, 3.334, 21.761], [5.663, 4.808, 23.146], [7.41, 3.658, 23.576], [3.912, 7.475, 22.047], [7.551, 3.277, 16.061], [7.412, 8.906, 23.572], [4.39, 4.71, 16.807], [3.756, 2.218, 19.844], [0.414, 3.655, 23.576], [6.937, 4.558, 19.61], [5.664, 10.057, 23.149], [9.165, 8.585, 21.758], [0.41, 6.096, 23.526], [4.403, 7.9, 16.275], [1.722, 5.163, 19.232], [9.166, 6.058, 21.565], [8.268, 8.42, 18.159], [2.157, 6.063, 21.567], [3.914, 3.658, 23.575], [1.491, 1.209, 18.019], [0.614, 8.202, 16.064], [0.413, 7.469, 22.051], [3.834, 7.059, 19.953], [5.64, 2.866, 19.268], [8.84, 1.5, 15.853], [0.414, 8.905, 23.577], [7.412, 6.099, 23.517], [10.398, 9.353, 17.731], [2.163, 4.807, 23.149], [7.412, 2.221, 22.051], [0.302, 2.896, 19.83], [8.199, 10.164, 18.835], [0.414, 2.22, 22.05], [5.663, 3.34, 21.755], [6.188, 1.157, 12.553], [0.671, 6.399, 17.214], [0.72, 7.539, 19.718], [5.666, 0.814, 21.568], [9.163, 4.806, 23.149], [0.411, 0.846, 23.521], [0.848, 2.476, 15.158], [8.25, 0.225, 11.606], [2.684, 6.031, 20.088], [8.737, 3.282, 17.666], [5.233, 2.941, 13.541], [7.504, 5.967, 13.806], [0.911, 4.838, 15.676], [2.557, 6.812, 14.239], [2.439, 8.462, 17.125], [1.654, 9.493, 18.905], [3.224, 2.654, 14.16], [6.572, 8.659, 17.12], [8.034, 0.99, 13.833], [0.556, 10.028, 15.221], [7.293, 0.77, 19.193], [4.433, 9.879, 16.02], [5.994, 0.968, 18.344], [2.534, 3.801, 17.067], [5.886, 5.784, 14.216]]}, "structure_after_r2SCAN": {"cell_angstrom": [10.5, 10.5, 29.0], "elements": "O Si O O O O O O O O O O O Si Si Si O O Si Si O O O O Si Si O Si Si O Si O Si O O O O Si O Si Si O O O Si O O O O O Si O O O O O O O Si O Si O Si O O Si Si Si Si O O O O Hf O O O Hf O O O Hf O O Hf O O Hf Hf O O Hf O O O O Hf O O O O Hf Hf O Hf O Hf Hf O Hf O O O Hf O O Hf O O Hf O O O Hf Hf O Hf O O O O Hf Hf O O Hf O O O O O Hf O O O Be O Y O Y Be O Y O O Y O Be O O O Be", "tags": "100110001110111100110010000011100110110001111101011010011110000111001100121121222111221122211111122121222221211212221121221121112212211221112221111111111111111111", "positions_angstrom": [[3.845, 4.755, 18.773], [8.002, 7.991, 6.309], [7.133, 3.147, 7.68], [8.013, 6.474, 9.705], [0.759, 5.567, 10.648], [8.863, 3.274, 5.772], [6.727, 7.056, 5.922], [1.797, 2.548, 8.759], [2.493, 10.166, 11.604], [4.878, 5.091, 12.994], [2.015, 7.803, 10.476], [3.029, 1.208, 6.845], [10.55, 9.661, 12.222], [6.832, 0.802, 11.086], [0.131, 4.458, 11.628], [-0.001, 6.474, 18.535], [7.755, 9.486, 5.647], [6.931, 1.698, 5.423], [4.592, 4.852, 11.426], [1.487, 2.659, 13.736], [6.109, 5.636, 8.055], [7.339, 0.576, 7.783], [10.429, 3.177, 10.674], [2.779, 5.827, 8.66], [5.842, 5.8, 6.468], [6.678, 1.872, 8.55], [9.803, 2.257, 8.228], [6.895, 0.259, 6.225], [5.049, 9.126, 9.661], [0.665, 7.039, 14.397], [2.884, 8.585, 11.635], [10.271, 7.116, 8.44], [10.006, 3.238, 6.909], [1.041, 1.534, 12.684], [4.486, 3.273, 11.306], [5.298, 10.439, 6.227], [5.813, 5.532, 10.626], [8.252, 4.829, 13.571], [10.113, 4.796, 7.355], [2.876, 5.554, 7.061], [8.895, 7.682, 9.098], [7.126, 2.038, 10.082], [9.221, 4.917, 12.279], [6.17, 10.181, 10.167], [9.06, 9.321, 11.736], [1.022, 4.106, 13.0], [8.03, 8.326, 7.893], [3.234, 5.659, 11.161], [1.516, 6.285, 6.476], [7.045, 10.0, 14.835], [1.036, 0.305, 11.648], [4.183, 9.732, 8.392], [7.404, 3.417, 13.651], [0.881, 2.665, 6.26], [4.234, 6.1, 6.337], [9.145, 8.741, 10.256], [2.817, 7.975, 13.112], [4.375, 8.652, 11.041], [2.164, 6.222, 10.131], [3.01, 3.944, 6.867], [10.464, 6.344, 7.016], [6.355, 4.455, 5.653], [4.367, 0.51, 7.43], [8.289, 8.517, 12.871], [0.509, 0.758, 10.182], [6.419, 6.361, 9.43], [2.219, 2.569, 7.179], [7.271, 3.165, 6.067], [0.37, 2.198, 9.461], [5.776, 7.808, 9.162], [9.401, 7.14, 6.01], [5.075, 1.674, 8.333], [8.624, 7.916, 16.062], [8.595, 10.279, 22.944], [5.375, 3.508, 17.198], [6.677, 7.693, 19.456], [5.095, 8.816, 21.551], [8.388, 4.226, 19.378], [1.595, 1.038, 21.364], [1.596, 3.564, 21.552], [6.846, 1.072, 23.32], [7.303, 8.054, 14.542], [5.616, 4.869, 15.299], [8.955, 4.738, 15.044], [6.844, 7.697, 21.841], [3.344, 6.323, 23.312], [2.943, 6.25, 15.241], [-0.227, 1.106, 16.359], [1.596, 10.281, 22.946], [3.346, 9.131, 23.372], [8.593, 1.033, 21.361], [5.087, 6.38, 19.271], [4.549, 6.692, 17.306], [7.029, 2.365, 19.718], [6.057, 1.873, 15.241], [8.953, 6.088, 18.706], [5.891, 0.227, 16.441], [3.346, 1.073, 23.316], [1.596, 8.814, 21.553], [5.363, 7.464, 14.494], [5.096, 6.29, 21.359], [1.614, 3.259, 18.774], [3.345, 2.448, 21.845], [8.595, 3.559, 21.556], [5.096, 5.032, 22.941], [6.842, 3.883, 23.371], [3.344, 7.699, 21.842], [7.113, 3.519, 15.938], [6.844, 9.131, 23.367], [3.94, 4.876, 16.602], [3.233, 2.467, 19.693], [-0.153, 3.88, 23.371], [6.393, 4.824, 19.466], [5.096, 10.282, 22.944], [8.597, 8.81, 21.553], [-0.157, 6.321, 23.321], [4.06, 8.07, 15.913], [1.135, 5.405, 19.043], [8.599, 6.282, 21.36], [7.773, 8.493, 17.94], [1.59, 6.287, 21.362], [3.346, 3.882, 23.37], [1.135, 1.425, 17.918], [0.2, 8.433, 15.797], [-0.155, 7.694, 21.846], [3.241, 7.342, 19.738], [5.119, 3.063, 19.097], [8.507, 1.794, 15.909], [-0.154, 9.13, 23.372], [6.845, 6.324, 23.312], [10.122, 9.669, 17.51], [1.595, 5.031, 22.944], [6.844, 2.446, 21.846], [-0.257, 3.188, 19.626], [7.556, 10.405, 18.174], [-0.154, 2.445, 21.845], [5.095, 3.565, 21.55], [6.149, 1.165, 12.476], [0.28, 6.638, 16.966], [0.326, 7.783, 19.471], [5.098, 1.039, 21.364], [8.596, 5.03, 22.944], [-0.157, 1.07, 23.316], [0.526, 2.572, 15.058], [8.324, 0.306, 11.643], [2.01, 6.396, 19.87], [8.194, 3.73, 17.561], [4.979, 2.859, 13.37], [7.266, 6.106, 13.648], [0.615, 5.047, 15.447], [2.173, 6.986, 14.034], [2.046, 8.706, 16.724], [1.413, 9.685, 18.626], [2.994, 2.795, 14.193], [6.168, 8.594, 16.8], [7.946, 1.126, 13.871], [-0.166, 10.256, 14.963], [6.808, 1.013, 18.925], [4.207, 10.044, 15.856], [5.419, 1.156, 18.24], [2.053, 4.033, 16.919], [5.657, 5.882, 14.05]]}, "run_times": ["melt and quench of 2 cells with the learned potential PET-MAD, 64 runs (162 atoms): 2,547 to 5,842 s each on 4 vCPUs (AMD EPYC, Intel Xeon).", "r²SCAN relaxation, 128 runs (162 atoms): 96 to 943 s each on 16 vCPUs (AMD EPYC, Intel Xeon).", "HSE06 single point, 4 runs (162 atoms): 410 to 901 s each on 16 vCPUs (AMD EPYC, Intel Xeon)."]}